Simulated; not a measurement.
{"formula": "C19H16N2O2S", "space_group": "P-1", "property": "spin–orbit splittings at the band edges", "method": {"name": "r²SCAN with spin–orbit coupling", "program": "dft", "known_error": "In our tests on 11 semiconductors with no atom heavier than tellurium, r²SCAN's split-off energies were typically 5% under the measured ones (in Carrier and Wei, arXiv:cond-mat/0403409), while its gaps are usually too narrow, and its spin splittings have had only one test against measurement (Sakano et al., arXiv:1205.3005)."}, "notes": ["The bands, and so the gap, were made self-consistent with spin–orbit coupling, with no atom moved.", "The crystal has an inversion, which with time reversal keeps every level twofold, so no band's spins are split.", "Coordinates of k are in the reciprocal axes of the conventional cell.", "The remaining notes are on the crystal's structure and ground state.", "In a crystal of molecules, the gap in r²SCAN+rVV10 was typically 35 to 45% narrower than by G₀W₀ in our tests."], "structure": {"cell": {"a": 7.32, "b": 10.321, "c": 12.069, "alpha": 110.39, "beta": 96.89, "gamma": 112.24}, "sites": [["C", "2i", 0.0149, 0.3681, 0.3073], ["C", "2i", 0.0231, 0.9264, 0.7451], ["C", "2i", 0.0523, 0.1452, 0.1807], ["C", "2i", 0.062, 0.705, 0.6202], ["C", "2i", 0.0713, 0.293, 0.2063], ["C", "2i", 0.0829, 0.8545, 0.6453], ["C", "2i", 0.1602, 0.923, 0.5634], ["C", "2i", 0.1978, 0.297, 0.0345], ["C", "2i", 0.199, 0.7347, 0.2009], ["C", "2i", 0.2314, 0.6872, 0.0856], ["C", "2i", 0.2555, 0.944, 0.4025], ["C", "2i", 0.2854, 0.8927, 0.2809], ["C", "2i", 0.3161, 0.2245, 0.6914], ["C", "2i", 0.3176, 0.0928, 0.4884], ["C", "2i", 0.358, 0.4779, 0.6911], ["C", "2i", 0.3489, 0.7953, 0.0469], ["C", "2i", 0.4044, 0.0003, 0.241], ["C", "2i", 0.4401, 0.3585, 0.6633], ["C", "2i", 0.4366, 0.9522, 0.1258], ["H", "2i", 0.0319, 0.4836, 0.3269], ["H", "2i", 0.0348, 0.04, 0.7656], ["H", "2i", 0.0607, 0.1974, 0.9639], ["H", "2i", 0.0987, 0.0858, 0.1048], ["H", "2i", 0.1101, 0.6484, 0.5438], ["H", "2i", 0.1059, 0.6501, 0.2302], ["H", "2i", 0.1638, 0.5648, 0.025], ["H", "2i", 0.2055, 0.429, 0.6276], ["H", "2i", 0.2641, 0.3814, -0.0015], ["H", "2i", 0.3114, 0.2598, 0.0598], ["H", "2i", 0.3466, 0.5113, 0.7855], ["H", "2i", 0.3716, 0.7569, 0.9561], ["H", "2i", 0.4027, 0.5889, 0.2767], ["H", "2i", 0.4623, 0.5806, 0.6833], ["H", "2i", 0.4769, 0.1232, 0.3012], ["H", "2i", 0.4656, 0.9617, 0.9006], ["O", "2i", 0.1438, 0.3723, 0.1396], ["O", "2i", 0.2794, 0.2437, 0.7889], ["N", "2i", 0.158, 0.8424, 0.4513], ["N", "2i", 0.257, 0.0821, 0.591], ["S", "2i", 0.4463, 0.28, 0.5038]], "relaxed_in": "r²SCAN+rVV10", "starting_structure": "a measured one from the Crystallography Open Database"}, "values": {"r²SCAN_gap_without_the_coupling_eV": 2.15, "r²SCAN_gap_with_the_coupling_eV": 2.15, "valence_top_at": "zone-boundary point k = (0.5, −0.5, 0)", "conduction_bottom_at": "near k = (0.21, −0.29, 0)", "valence_spin_splitting_meV": 0, "valence_spin_splitting_coefficient_α_eV_Å": 0, "conduction_spin_splitting_meV": 0, "conduction_spin_splitting_coefficient_α_eV_Å": 0}, "ground_state": {"method": "r²SCAN+rVV10", "program": "dft", "energy_above_hull_meV_per_atom": 213, "magnetic_order": "none"}, "notes_on_the_results": {"notes": ["Without the coupling, neither edge is a threefold level that lies clear of the other bands, so no split-off energy is given.", "The remaining notes are on the crystal's structure and ground state.", "Its volume ends 8% smaller than in the measured structure from which it began. The calculation leaves out thermal and zero-point expansion."]}, "run_times": {"this_property": ["r²SCAN single point, 2 runs (80 atoms): 21 s (18 k-points) and 44 s (60 k-points) on 16 vCPUs (Intel Xeon).", "r²SCAN single point with band energies, 3 runs (80 atoms, 18 k-points): from 27 s (bands at 15 k-points) to 79 s (bands at 70 k-points) on 16 vCPUs (Intel Xeon), summing to 2.5 min.", "r²SCAN+SOC single point with band energies (80 atoms, 18 k-points, with a search for the band edges over many further k-points): 36 s on 16 vCPUs (AMD EPYC).", "Together these used 67 vCPU-minutes."]}}